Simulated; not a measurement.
{"formula": "K4PaNp3S8", "space_group": "R-3m", "property": "relaxed structure and formation energy", "method": {"name": "r²SCAN+rVV10", "program": "dft", "known_error": "On compounds of Pa to Cm in our tests, with or without rVV10, it missed over 50 measured formation enthalpies by 0.07 to 0.08 eV per atom and 147 volumes by 2.2% on average."}, "notes": ["A learned potential took the relaxation's first steps, and DFT finished it. No distortion of lower symmetry was looked for, except any that an order of spins or orbitals brings, so the crystal may be unstable against one.", "The values with spin–orbit coupling rest on a further run, with no atom moved and the spins started along c. All the others leave it out. With Pa to Cm we haven't tested the coupling's effect on the formation energy against measurement, and it can differ much between functionals and between programs.", "The hull is built from a list of measured and predicted phases of these elements, in the same method. Most of those were relaxed by a learned potential and then loosely by DFT, which in a few left the potential's cell as it was.", "In our tests the cohesive energies of Th to Cm missed by up to 1 eV per atom.", "The states at the Fermi level are averaged over about 0.1 eV.", "A label such as K1 counts that element's sites, in the structure's order.", "The formation energy is relative to bcc K, tetragonal Pa, α-Np and orthorhombic S₈.", "Our list of phases has no other structure of this formula, so none was compared.", "Few compounds of Pa have been made, so a missing competing phase is likelier than usual.", "A partly filled 5f shell has several states in r²SCAN, and a calculation can end in one that is up to 0.1 eV per atom above the lowest, with another gap and another ranking of the magnetic orders.", "The moments on protactinium and neptunium are the spins alone, without the orbital moment, which opposes the spin and is usually as large or larger. The real moments on protactinium and neptunium, and their order, may be quite different, or they may vanish.", "Protactinium and neptunium have no stable isotopes, so this crystal is radioactive.", "r²SCAN+rVV10 can give a metal moments that are too large, or that the real one lacks, and can choose the wrong order."], "caution": "Some of these results are doubtful; see the notes after them.", "values": {"formation_energy_eV_per_atom": -1.889, "energy_above_hull_meV_per_atom": 17, "cohesive_energy_eV_per_atom": 5.01, "band_gap_eV": 0.0, "states_at_fermi_level_per_eV_per_atom": 0.28, "unenhanced_sommerfeld_coefficient_mJ_per_K2_per_mol_of_atoms": 0.65, "density_g_per_cm3": 5.3, "volume_Å3_per_atom": 26.52, "magnetic_order": "ferromagnetic", "kind_of_order_is_decided_in_this_method": false, "net_moment_μB_per_formula_unit": 14.0, "formation_energy_with_spin_orbit_eV_per_atom": -1.828, "band_gap_with_spin_orbit_eV": 0.0, "states_at_fermi_level_with_spin_orbit_per_eV_per_atom": 0.45, "dimensions_of_bonding": 3, "is_polar": false, "nearest_neighbours_Å": {"Pa–S": 2.78, "Np–S": 2.82, "K–S": 3.16}, "neighbours": {"K1": "6 S at 3.21 Å [KS₆ octahedron, angles 81 to 99°]", "K2": "6 S (4 at 3.16 and 2 at 3.17 Å) [KS₆ octahedron, angles 79 to 101°]", "Pa": "6 S at 2.78 Å [PaS₆ octahedron]", "Np": "6 S (2 at 2.82 and 4 at 2.84 Å) [NpS₆ octahedron, angles 85 to 95°]", "S1": "3 Np at 2.82 Å and 3 K at 3.17 Å", "S2": "1 Pa at 2.78 Å, 2 Np at 2.84 Å and 3 K (2 at 3.16 and 1 at 3.21 Å)"}, "lowest_mixture_of_other_formulas": [{"formula": "KNpS2", "space_group": "R-3m", "share_of_atoms": 0.75, "formation_energy_eV_per_atom": -1.941, "structure_is_from": "Alexandria"}, {"formula": "K2PaS3", "space_group": "C2/m", "share_of_atoms": 0.125, "formation_energy_eV_per_atom": -1.804, "structure_is_from": "Alexandria"}, {"formula": "KPa2S3", "space_group": "P6_3/mmc", "share_of_atoms": 0.125, "formation_energy_eV_per_atom": -1.797, "structure_is_by_analogy": true}], "energy_above_that_mixture_meV_per_atom": 17}, "structure": {"cell": {"a": 8.185, "c": 21.942}, "sites": [["K", "3a", 0, 0, 0], ["K", "9e", 0.5, 0, 0], ["Pa", "3b", 0, 0, 0.5], ["Np", "9d", 0.5, 0, 0.5], ["S", "6c", 0, 0, 0.2369], ["S", "18h", 0.1634, 0.8366, 0.5698]], "relaxed_in": "r²SCAN+rVV10", "before_relaxation": {"source": "a calculated one from the Alexandria database", "space_group": "R-3m", "cell": {"a": 8.135, "c": 22.18}, "sites": [["K", "3a", 0, 0, 0], ["K", "9e", 0.5, 0, 0], ["Pa", "3b", 0, 0, 0.5], ["Np", "9d", 0.5, 0, 0.5], ["S", "6c", 0, 0, 0.2336], ["S", "18h", 0.1641, 0.8359, 0.5677]]}}, "notes_on_the_results": {"notes": ["Through its 6 S, Pa shares edges with 6 Np. Through its 6 S, Np shares edges with 2 Pa and 4 Np. That count leaves out K.", "The magnetic order is undecided, since the lowest states are too close to rank with confidence.", "Its Fermi level lies about 0.3 eV above a gap of about 0.5 eV, with 2 electrons between them for every 16 atoms. r²SCAN puts the filled 5f levels of protactinium and neptunium too high and the empty ones too low, which can close a gap, and then makes its magnetic order unreliable."]}, "run_times": {"relaxation_and_ground_state": ["The learned potential PET-OMat, first guess at the structure, which DFT may not use (16 atoms): 8 s on 4 vCPUs (AMD EPYC).", "r²SCAN+rVV10 single point (16 atoms, 3×3×3 k-mesh, spin-polarised): 4.1 min on 4 vCPUs (AMD EPYC).", "r²SCAN+rVV10 single point, 19 runs (spin-polarised): from 19 s (16 atoms, 108 k-points, light settings) to 8.0 min (32 atoms, 49 k-points, light settings) on 16 vCPUs, summing to 57 min.", "r²SCAN+rVV10 single point, 2 runs (spin-polarised): 66 min (32 atoms, 256 k-points) and 4.0 h (64 atoms, 128 k-points) on 32 vCPUs (Intel Xeon).", "r²SCAN+rVV10 relaxation, with its SCF unconverged, 3 runs (spin-polarised): from 1.9 min (16 atoms, 100 k-points) to 17 min (32 atoms, 64 k-points) on 16 vCPUs, summing to 26 min.", "r²SCAN+rVV10 relaxation (16 atoms, 100 k-points, spin-polarised, 6 steps): 9.0 min on 16 vCPUs (AMD EPYC).", "r²SCAN+rVV10 relaxation, 2 runs (spin-polarised, 5 steps): 53 min (32 atoms, 64 k-points) and 1.7 h (64 atoms, 24 k-points) on 32 vCPUs (Intel Xeon).", "r²SCAN+rVV10 single point, with its SCF unconverged (64 atoms, 128 k-points, spin-polarised): 29 min on 32 vCPUs (Intel Xeon).", "r²SCAN+rVV10 single point, with its SCF unconverged (32 atoms, 256 k-points, spin-polarised): 52 min on 16 vCPUs (AMD EPYC).", "r²SCAN+rVV10 single point with band energies, 2 runs (16 atoms, 8×8×8 k-mesh, spin-polarised): 2.8 min (bands at 65 k-points) and 5.1 min (bands at 3 k-points) on 16 vCPUs (Intel Xeon).", "r²SCAN+rVV10 single point with density of states (16 atoms, 4×4×4 k-mesh, 8×8×8 k-mesh for the density of states, spin-polarised): 1.7 min on 16 vCPUs (Intel Xeon).", "r²SCAN+rVV10+SOC single point with density of states (16 atoms, 4×4×4 k-mesh, 8×8×8 k-mesh for the density of states): 15 min on 16 vCPUs (Intel Xeon).", "Together these used 309 vCPU-hours."]}}